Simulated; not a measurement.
{"formula": "C11H10O3", "space_group": "P2_1", "property": "spin–orbit splittings at the band edges", "method": {"name": "r²SCAN with spin–orbit coupling", "program": "dft", "known_error": "In our tests on 11 semiconductors with no atom heavier than tellurium, r²SCAN's split-off energies were typically 5% under the measured ones (in Carrier and Wei, arXiv:cond-mat/0403409), while its gaps are usually too narrow, and its spin splittings have had only one test against measurement (Sakano et al., arXiv:1205.3005)."}, "notes": ["The bands, and so the gap, were made self-consistent with spin–orbit coupling, with no atom moved.", "Coordinates of k are in the reciprocal axes of the conventional cell.", "The remaining notes are on the crystal's structure and ground state.", "In a crystal of molecules, the gap in r²SCAN+rVV10 was typically 35 to 45% narrower than by G₀W₀ in our tests."], "structure": {"cell": {"a": 7.107, "b": 6.103, "c": 10.294, "beta": 99.34}, "sites": [["C", "2a", 0.0067, 0.0001, 0.0682], ["C", "2a", 0.0017, 0.5, 0.7923], ["C", "2a", 0.058, 0.5159, 0.5076], ["C", "2a", 0.0956, 0.5032, 0.3801], ["C", "2a", 0.1714, 0.481, 0.75], ["C", "2a", 0.2097, 0.9963, 0.0342], ["C", "2a", 0.2024, 0.4715, 0.615], ["C", "2a", 0.2764, 0.4428, 0.3565], ["C", "2a", 0.3842, 0.4126, 0.5898], ["C", "2a", 0.3901, 0.9841, 0.8632], ["C", "2a", 0.4201, 0.3972, 0.4616], ["H", "2a", -0.0144, 0.5377, 0.297], ["H", "2a", 0.0834, 0.0607, 0.4752], ["H", "2a", 0.1325, 0.0081, 0.2744], ["H", "2a", 0.2981, 0.4667, 0.8247], ["H", "2a", 0.301, 0.4314, 0.2555], ["H", "2a", 0.3592, 0.9915, 0.7563], ["H", "2a", 0.4794, 0.1216, 0.9023], ["H", "2a", 0.4607, 0.8304, 0.8955], ["H", "2a", 0.4389, 0.8506, 0.5556], ["H", "2a", 0.4966, 0.3815, 0.6723], ["O", "2a", 0.1309, 0.4998, 0.0206], ["O", "2a", 0.2066, 0.9955, 0.9054], ["O", "2a", 0.3533, 0.9928, 0.116]], "relaxed_in": "r²SCAN+rVV10", "starting_structure": "a measured one from the Crystallography Open Database"}, "values": {"r²SCAN_gap_without_the_coupling_eV": 2.01, "r²SCAN_gap_with_the_coupling_eV": 2.01, "valence_top_at": "zone-boundary point k = (0, 0, 0.5)", "conduction_bottom_at": "Γ", "valence_spin_splitting_meV": 0, "valence_spin_splitting_coefficient_α_eV_Å": "under 0.05", "conduction_spin_splitting_meV": 0, "conduction_spin_splitting_coefficient_α_eV_Å": "under 0.05"}, "ground_state": {"method": "r²SCAN+rVV10", "program": "dft", "energy_above_hull_meV_per_atom": 234, "magnetic_order": "none"}, "notes_on_the_results": {"notes": ["Without the coupling, neither edge is a threefold level that lies clear of the other bands, so no split-off energy is given.", "Spins at the valence edge: the band's two branches lie within 1 meV of each other. Near the zone-boundary point k = (0, 0, 0.5) they have no splitting that is linear in k, or one with a coefficient under 0.05 eV Å.", "Spins at the conduction edge: the band's two branches lie within 1 meV of each other. Near Γ they have no splitting that is linear in k, or one with a coefficient under 0.05 eV Å.", "The remaining notes are on the crystal's structure and ground state.", "Its volume ends 9% smaller and its cell's b ends 7% shorter than in the measured structure from which it began. The calculation leaves out thermal and zero-point expansion."]}, "run_times": {"this_property": ["r²SCAN single point, 2 runs (48 atoms): 10 s (24 k-points) and 17 s (90 k-points) on 16 vCPUs (Intel Xeon).", "r²SCAN single point with band energies, 2 runs (48 atoms, 24 k-points): 18 s (bands at 21 k-points) and 19 s (bands at 76 k-points) on 16 vCPUs.", "r²SCAN+SOC single point with band energies (48 atoms, 24 k-points, with a search for the band edges over many further k-points): 84 s on 16 vCPUs (Intel Xeon).", "Together these used 39 vCPU-minutes."]}}